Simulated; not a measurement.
{"formula": "Sr6YRh(BO3)6", "space_group": "R-3", "property": "point defect", "of": {"defect": "Sr vacancy"}, "method": {"name": "r²SCAN supercell at one k-point, searched from several starting structures in PBEsol, corrected for its size, and set against HSE06's band edges", "program": "VASP 6.6.1, with our DFT code for the band edges and the permittivity, and pydefect 0.10.1 for the correction"}, "notes": ["Charges from +2 to −2 were calculated, in a supercell of 128 atoms whose images lie 12.2 Å apart. There, at one mean-value k-point, away from Γ, VASP relaxed 51 defect structures with PBEsol, and then, with r²SCAN, the best at each charge that the defect held. A relaxation stops, often at its first step in the second functional, once it is predicted to gain under 4 meV more in the first or 8 meV in the second, and that gain is counted. One that runs out of steps may have up to 50 meV left. The size correction (after Kumagai and Oba) uses a static permittivity of 10.1 to 10.3 by axis.", "The remaining notes are on the crystal's structure and ground state.", "In our tests on compounds of Rh, Ir, Pd, Pt or Au with oxygen or a halogen, the gap in r²SCAN was typically 30 to 50% narrower than HSE06's, which may itself be too wide."], "caution": "Some of these results are doubtful; see the notes after them.", "values": {"stable_charges": null, "transition_levels": null, "formation_energy_with_fermi_level_at_valence_band_top_eV": null, "formation_energy_with_fermi_level_in_mid_gap_eV": null}, "structure": {"cell": {"a": 12.231, "c": 9.116}, "sites": [["Sr", "18f", 0.0427, 0.4708, 0.3034], ["Y", "3a", 0, 0, 0], ["Rh", "3b", 0, 0, 0.5], ["B", "18f", 0.0562, 0.1928, 0.2408], ["O", "18f", 0.0071, 0.2631, 0.1873], ["O", "18f", 0.0322, 0.8726, 0.1534], ["O", "18f", 0.0419, 0.1631, 0.3895]], "relaxed_in": "r²SCAN", "starting_structure": "a calculated one from the Materials Cloud three-dimensional crystals database, as copied in the data set Massive Atomic Diversity"}, "ground_state": {"method": "r²SCAN", "program": "our DFT code", "energy_above_hull_meV_per_atom": 0, "magnetic_order": "none"}, "notes_on_the_results": {"notes": ["The band edges are HSE06's, by our DFT code, 4.4 eV apart. Aligned by the mean electrostatic potential, HSE06's valence-band top lies 1.10 eV below r²SCAN's, and its conduction-band bottom 0.54 eV above r²SCAN's, whose gap is 2.75 eV with the supercell's settings. Unless it is said below, a deep level stays put while those edges move, so its depth changes by that edge's shift.", "The defect's levels aren't settled, since at a charge of 0 a run didn't finish or didn't settle.", "The study goes on without counting those runs of the defect, so none of the numbers below is settled. As the Fermi level rises through the gap, the defect's charge goes from 0 to −1, then −2. (0/−1) isn't settled: at a charge of 0, a state that holds its hole may be missing. (−1/−2) lies 1.75 eV above the valence-band top and 2.64 eV below the conduction-band bottom: its hole traps itself on a single Rh (one with 6 O neighbours). That comes from the closed shell's own orbital, counted from the band edge, which avoids the self-interaction that spreads such a carrier. This level moves with that edge, so HSE06's shift is no part of its depth. It isn't known whether the defect can turn positive.", "At a charge of −2, its 9 nearest O (at first 2.55 to 2.87 Å away) move by up to 0.3 Å outwards, and its 3 nearest B (at first 2.91 to 3.06 Å away) move by under 0.05 Å on average. At a charge of −1 the defect has the trapped hole. 70% of its orbital is on one Rh, with 13% on one O nearby. The Rh's 6 bonds to O, of 2.04 to 2.08 Å, shorten by between 0.02 and 0.11 Å.", "Formation energy, not settled: 1.49 eV with the Fermi level in mid-gap (3.90 eV or less at the valence-band top and −2.90 eV at the conduction-band bottom), under the conditions of growth that favour the defect most, with a chemical potential, counted from the element at 0 K, of −5.84 eV for Sr, in equilibrium with O₂ gas at 1000 K and 1 bar, solid Sr₃Rh₁₆O₃₂ from the Materials Project, solid SrB₂O₄ (structure by analogy) and solid YBO₃ (structure by analogy). Under the conditions that favour it least, it costs 0.93 eV more. Where the energy is below zero, the defect would form until it had moved the Fermi level.", "At a charge of −1 the defect can capture an electron from the conduction-band bottom, which frees 2.64 eV. Its luminescence isn't settled, since its levels aren't, so these numbers are only for information. The atoms then move, by 2.2 amu^½ Å in mass-weighted distance, and give 0.90 eV to phonons, so the emission peaks at 1.74 eV. Of that relaxation, 0.31 eV is the correction for the cell's size, mostly for the ions' polarisation beyond it. The motion and its forces are only those within the cell. By the forces that set off that motion, the phonons' mean energy is 98 meV, and so the Huang–Rhys factor is 9.2. That makes the band 0.70 eV wide at half its height in the cold, and 0.71 eV at 300 K. The two states' parabolas cross 0.84 eV up, which is the classical barrier to capture without light. Any error in HSE06's gap passes into these energies.", "At a charge of +2 and 0 at least one starting structure didn't settle, or rearranged the whole cell, and is left out. At a charge of 0 or above, the vacancy's holes can bond the anions around it in many ways. So further starting structures brought those anions together, or moved one towards the empty site. The most promising new structures, if any, were also relaxed in r²SCAN, and count where it finds them clearly lower. A still lower one isn't ruled out.", "These further numbers aren't settled. By r²SCAN's own states, at 0, −1 and −2, without the trapped one, (0/−1) lies 0.70 eV inside the valence band."], "on_the_method": {"known_error": "This sort of defect wasn't checked systematically, but donors' levels deeper than 0.1 eV were 0.4 eV from measured ones on average, and anion vacancies' 0.6 eV; formation energies were 0.5 eV off for Schottky and Frenkel pairs, nearly all in halides, and a like calculation of neutral oxygen vacancies was 0.8 eV off."}}, "run_times": {"this_property": ["Our DFT code, r²SCAN single point (32 atoms, 3×3×3 k-mesh): 12 s on 4 vCPUs (AMD EPYC).", "Our DFT code, HSE06 single point with band energies (32 atoms, 3×3×3 k-mesh, bands at 2 k-points): 1.7 min on 16 vCPUs (AMD EPYC).", "Our DFT code, r²SCAN single point with band energies (32 atoms, 4×4×4 k-mesh, bands at 4 k-points): 8 s on 16 vCPUs (AMD EPYC).", "Our DFT code, r²SCAN DFPT Γ-point phonons, permittivity and Born charges with their ground state (32 atoms, 54 k-points, further k-points of its own for the field's response): 95 s on 16 vCPUs (AMD EPYC).", "pydefect, finite-size charge corrections, 24 runs: 2 to 4 s each on 4 vCPUs, summing to 56 s.", "Its runs, timed or not, include those on the perfect crystal, and any on an element, but not those behind its hull of competing phases."]}}